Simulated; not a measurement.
{"formula": "UTaO5", "space_group": "P222_1", "property": "band gap", "method": {"name": "HSE06, without phonons or spin–orbit coupling", "program": "dft", "known_error": "We have no test on such magnets, and in our tests on four magnetic dioxides of actinides HSE06 missed the measured gap by 0.3 eV on average."}, "notes": ["Whether the gap is direct is judged in the zone of the magnetic cell, which is twice as large as the crystal's primitive cell and folds its bands.", "Spin–orbit coupling, which is left out, splits a partly filled f shell, and may change this gap markedly.", "The remaining notes are on the crystal's structure and ground state.", "The ground state's moments on uranium are the spins alone, without the orbital moments that spin–orbit coupling brings. The real moments on uranium, and their order, may be quite different, or they may vanish.", "r²SCAN+U can choose the wrong magnetic order, or give one to a crystal that really has none."], "structure": {"cell": {"a": 4.073, "b": 6.465, "c": 7.486}, "sites": [["U", "2c", 0, 0.4578, 0.25], ["Ta", "2a", 0.9292, 0, 0], ["O", "2a", 0.4868, 0, 0], ["O", "2c", 0, 0.0854, 0.25], ["O", "2d", 0.5, 0.4522, 0.25], ["O", "4e", 0.0091, 0.3037, 0.5436]], "relaxed_in": "r²SCAN+U (U = 1 eV on uranium)", "starting_structure": "a calculated one, made by putting other elements into a structure from the Materials Project or the Crystallography Open Database and relaxing it with the learned potential PET-OMat"}, "values": {"band_gap_eV": 3.18, "gap_type": "direct", "least_direct_gap_eV": 3.18, "band_gap_with_spin_orbit_eV": null, "sizes_of_the_largest_moments_within_atomic_spheres_μB": {"U": 0.86}}, "ground_state": {"method": "r²SCAN+U", "program": "dft", "energy_above_hull_meV_per_atom": 20, "band_gap_eV": 1.86, "band_gap_with_spin_orbit_eV": 1.68, "magnetic_order": "antiferromagnetic"}, "notes_on_the_results": {"notes": ["HSE06 with spin–orbit coupling isn't set up here for magnets. The change that the coupling makes in r²SCAN+U would leave a gap of 3.00 eV, but what it does to this partly filled shell there needn't hold in HSE06.", "The remaining notes are on the crystal's structure and ground state.", "The crystal lies 20 meV per atom above another structure of this formula, one from Alexandria in space group C2/c."]}, "run_times": {"this_property": ["HSE06 single point with band energies, 2 runs (28 atoms, 24 k-points, bands at 5 k-points, spin-polarised): 8.9 to 13 min each on 16 vCPUs (Intel Xeon).", "PBEsol+U single point, 2 runs (28 atoms, 8 k-points, spin-polarised): 31 to 34 s each on 4 vCPUs (Intel Xeon).", "PBEsol+U search for the lowest filling of the orbitals (28 atoms, 8 k-points, spin-polarised, light settings): 2.8 min on 4 vCPUs (Intel Xeon).", "Together these used 6.0 vCPU-hours."]}}